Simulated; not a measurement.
{"formula": "Li5GaS4", "space_group": "P2_1/m", "property": "elastic stiffness", "method": {"name": "r²SCAN, from the stresses under strains of about 1% with the atoms relaxed, at 0 K", "program": "dft", "known_error": "In our tests of r²SCAN on semiconductors and insulators without moments, the bulk modulus was typically 6% from the measured one (167 crystals), and the shear modulus 4%, mostly too high (57)."}, "notes": ["The constants are the independent ones, in Voigt's notation, with x along a and y in the plane of a and b.", "The first three moduli are a polycrystal's, as Hill's means of Reuss's and Voigt's bounds, and they give the sound speeds and the Debye temperature. The hydrostatic bulk modulus is a single crystal's, in the limit of zero pressure. The minimum conductivity is Cahill's estimate of what vibrations alone would carry in the same solid fully disordered, at high temperature, and isn't the crystal's.", "An elastically stable crystal can still have unstable vibrations.", "The remaining notes are on the crystal's structure and ground state.", "The gap in r²SCAN is typically 20 to 30% too narrow, by our tests."], "caution": "Some of these results are doubtful; see the notes after them.", "values": {"bulk_modulus_GPa": 35.6, "shear_modulus_GPa": 16.5, "young_modulus_GPa": 42.9, "poisson_ratio": 0.3, "elastically_stable": true, "elastic_constants_GPa": {"C11": 66.7, "C12": 14.2, "C13": 13.5, "C22": 72.0, "C23": 31.1, "C33": 66.9, "C44": 15.3, "C55": 20.6, "C66": 19.1, "C15": 0.8, "C25": -10.3, "C35": 11.6, "C46": -11.9}, "density_g_per_cm3": 2.3, "hydrostatic_bulk_modulus_GPa": 35.3, "bulk_modulus_bounds_GPa": [35.3, 35.9], "shear_modulus_bounds_GPa": [12.3, 20.8], "universal_anisotropy_index": 3.5, "bulk_over_shear_modulus": 2.15, "young_moduli_along_x_y_z_GPa": [62.9, 43.6, 39.6], "linear_compressibilities_along_x_y_z_per_TPa": [11.5, 7.05, 9.76], "longitudinal_sound_speed_km_per_s": 5.0, "transverse_sound_speed_km_per_s": 2.68, "mean_sound_speed_km_per_s": 2.99, "debye_temperature_K": 348, "minimum_lattice_thermal_conductivity_W_per_m_K": 0.88}, "structure": {"cell": {"a": 6.246, "b": 7.815, "c": 6.871, "beta": 90.67}, "sites": [["Li", "2a", 0, 0, 0], ["Li", "2e", 0.0085, 0.25, 0.4606], ["Li", "2e", 0.3448, 0.25, 0.8335], ["Li", "4f", 0.3549, 0.5134, 0.3337], ["Ga", "2e", 0.6287, 0.25, 0.1718], ["S", "2e", 0.2613, 0.25, 0.1733], ["S", "2e", 0.7527, 0.25, 0.8632], ["S", "4f", 0.2432, 0.5137, 0.669]], "relaxed_in": "r²SCAN", "starting_structure": "a calculated one from the Open Quantum Materials Database"}, "ground_state": {"method": "r²SCAN", "program": "dft", "energy_above_hull_meV_per_atom": 15, "magnetic_order": "none"}, "notes_on_the_results": {"notes": ["The crystal is so anisotropic that its polycrystal's shear modulus, and what follows from that, is only a rough guide."]}, "run_times": {"this_property": ["r²SCAN relaxation in a fixed cell for the elastic constants, 9 runs (20 atoms, 60 k-points): from 7 s (1 step) to 27 s (5 steps) on 16 vCPUs (AMD EPYC), summing to 2.5 min."]}}